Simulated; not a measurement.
{"formula": "WMo3", "space_group": "Cm", "property": "electric field gradients and quadrupole couplings", "method": {"name": "r²SCAN", "program": "dft", "known_error": "In our tests on 74 crystals, 83 quadrupole couplings of various elements lay typically 10% from the measured ones, and within 25% four times in five, though small ones can be far off."}, "notes": ["The gradients are for atoms at rest. Vzz is the tensor's principal value of largest size. A coupling is the size of eQVzz/h, for the isotope's tabulated quadrupole moment Q (Stone, IAEA, INDC(NDS)-0833, 2021). A site's number counts its element's sites in the structure's order.", "Spin–orbit coupling is left out, which can move the gradients at and beside W. In our tests it moved some heavy elements' by next to nothing, and Bi's in Bi₂Se₃ by over half.", "We haven't compared a gradient at W1, W2, W3 and W4 with measurement, so the known error doesn't cover it."], "caution": "Some of these results are doubtful; see the notes after them.", "structure": {"cell": {"a": 8.927, "b": 8.926, "c": 6.306, "beta": 90}, "sites": [["W", "2a", 0, 0, 0], ["W", "2a", 0.0001, 0, 0.5004], ["W", "2a", 0.2505, 0, 0.2505], ["W", "2a", 0.5005, 0, 0], ["Mo", "2a", 0.2504, 0, 0.7502], ["Mo", "2a", 0.5004, 0, 0.5004], ["Mo", "2a", 0.7501, 0, 0.2505], ["Mo", "2a", 0.7502, 0, 0.7501], ["Mo", "4b", 0.0003, 0.2501, 0.2504], ["Mo", "4b", 0.0003, 0.2502, 0.7501], ["Mo", "4b", 0.2503, 0.2502, 0.0001], ["Mo", "4b", 0.2503, 0.2502, 0.5004]], "relaxed_in": "r²SCAN", "starting_structure": "a calculated one from the Alexandria database"}, "values": {"sites": {"W1": {"Vzz_1e21_V_per_m2": -1.88, "asymmetry": 0.34}, "W2": {"Vzz_1e21_V_per_m2": -1.77, "asymmetry": 0.23}, "W3": {"Vzz_1e21_V_per_m2": -3.23, "asymmetry": 0.65}, "W4": {"Vzz_1e21_V_per_m2": -2.07, "asymmetry": 0.45}, "Mo1": {"Vzz_1e21_V_per_m2": -1.42, "asymmetry": 0.42, "Vzz_axis": "at 18° to its shortest bond (to W)", "isotope": "95Mo", "quadrupole_coupling_size_MHz": 0.754, "highest_NQR_line_MHz": 0.219}, "Mo2": {"Vzz_1e21_V_per_m2": -0.8, "asymmetry": 0.4, "Vzz_axis": "at 15° to its shortest bond (to W)", "isotope": "95Mo", "quadrupole_coupling_size_MHz": 0.423, "highest_NQR_line_MHz": 0.123}, "Mo3": {"Vzz_1e21_V_per_m2": 1.41, "asymmetry": 0.8, "Vzz_axis": "along b", "isotope": "95Mo", "quadrupole_coupling_size_MHz": 0.749, "highest_NQR_line_MHz": 0.205}, "Mo4": {"Vzz_1e21_V_per_m2": -1.28, "asymmetry": 0.7, "Vzz_axis": "at 13° to its shortest bond (to W)", "isotope": "95Mo", "quadrupole_coupling_size_MHz": 0.683, "highest_NQR_line_MHz": 0.19}, "Mo5": {"Vzz_1e21_V_per_m2": -1.29, "asymmetry": 0.85, "Vzz_axis": "towards a neighbouring W", "isotope": "95Mo", "quadrupole_coupling_size_MHz": 0.688, "highest_NQR_line_MHz": 0.187}, "Mo6": {"Vzz_1e21_V_per_m2": -1.49, "asymmetry": 0.44, "Vzz_axis": "at 20° to its shortest bond (to W)", "isotope": "95Mo", "quadrupole_coupling_size_MHz": 0.79, "highest_NQR_line_MHz": 0.229}, "Mo7": {"Vzz_1e21_V_per_m2": -0.83, "asymmetry": 0.48, "Vzz_axis": "at 15° to its shortest bond (to W)", "isotope": "95Mo", "quadrupole_coupling_size_MHz": 0.44, "highest_NQR_line_MHz": 0.127}, "Mo8": {"Vzz_1e21_V_per_m2": -0.84, "asymmetry": 0.6, "Vzz_axis": "at 14° to its shortest bond (to W)", "isotope": "95Mo", "quadrupole_coupling_size_MHz": 0.447, "highest_NQR_line_MHz": 0.126}}}, "ground_state": {"method": "r²SCAN", "program": "dft", "energy_above_hull_meV_per_atom": 4, "magnetic_order": "none"}, "notes_on_the_results": {"notes": ["At Mo1, a coarser mesh of k-points changes the gradient by 8%.", "At Mo2, a coarser mesh of k-points changes the gradient by 14%.", "At Mo3, a coarser mesh of k-points changes the gradient by 5%.", "At Mo4, a coarser mesh of k-points changes the gradient by 14%.", "At Mo5, a coarser mesh of k-points changes the gradient by 14%.", "At Mo6, a coarser mesh of k-points changes the gradient by 12%.", "At Mo7, a coarser mesh of k-points changes the gradient by 21%.", "At Mo8, a coarser mesh of k-points changes the gradient by 19%.", "By Löwdin's projections, Mo1's d orbitals hold 5.26 electrons, and dxy + dx²−y² − (dxz + dyz)/2 − dz² is −0.03, with z along the axis of Vzz; Mo3's d orbitals hold 5.26 electrons, and dxy + dx²−y² − (dxz + dyz)/2 − dz² is +0.03, with z along the axis of Vzz; Mo6's d orbitals hold 5.26 electrons, and dxy + dx²−y² − (dxz + dyz)/2 − dz² is −0.03, with z along the axis of Vzz. These counts move charge from anions to cations, so they compare only between sites with like neighbours, and to about 0.03 electron. A positive imbalance makes Vzz more positive, but uneven p orbitals, which aren't counted, often outweigh it.", "At W1, W2, W3 and W4, a coarser mesh of k-points may change the gradient by up to a quarter, or by 0.04 × 10²¹ V/m² where it is small.", "Where the asymmetry is near 1, Vzz's sign and axis say little."]}, "run_times": {"this_property": ["r²SCAN single point with electric field gradients, 2 runs (16 atoms): 35 s (360 k-points) and 61 s (700 k-points) on 16 vCPUs (AMD EPYC).", "r²SCAN single point (16 atoms, 360 k-points): 41 s on 16 vCPUs (AMD EPYC).", "Together these used 37 vCPU-minutes."]}}